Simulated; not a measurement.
{"formula": "GaGeCl", "space_group": "Cmcm", "property": "electric field gradients and quadrupole couplings", "method": {"name": "r²SCAN+rVV10", "program": "dft", "known_error": "In our tests on 74 crystals, 83 quadrupole couplings of various elements lay typically 10% from the measured ones, and within 25% four times in five, though small ones can be far off."}, "notes": ["The gradients are for atoms at rest. Vzz is the tensor's principal value of largest size. A coupling is the size of eQVzz/h, for the isotope's tabulated quadrupole moment Q (Stone, IAEA, INDC(NDS)-0833, 2021)."], "caution": "Some of these results are doubtful; see the notes after them.", "values": {"sites": {"Ga": {"Vzz_1e21_V_per_m2": -17.6, "asymmetry": 0.21, "isotope": "69Ga", "quadrupole_coupling_size_MHz": 72.6, "highest_NQR_line_MHz": 36.5}, "Ge": {"Vzz_1e21_V_per_m2": -1.25, "asymmetry": 0.2, "isotope": "73Ge", "quadrupole_coupling_size_MHz": 5.94, "highest_NQR_line_MHz": 0.988}, "Cl": {"Vzz_1e21_V_per_m2": -13.8, "asymmetry": 0.85, "Vzz_axis": "along a", "isotope": "35Cl", "quadrupole_coupling_size_MHz": 27.3, "highest_NQR_line_MHz": 15.2}}}, "structure": {"cell": {"a": 4.261, "b": 17.844, "c": 3.805}, "sites": [["Ga", "4c", 0, 0.107, 0.25], ["Ge", "4c", 0, 0.542, 0.25], ["Cl", "4c", 0, 0.8106, 0.25]], "relaxed_in": "r²SCAN+rVV10", "starting_structure": "a guess, made by putting other elements into another crystal's structure, and relaxing or resizing it with learned potentials"}, "ground_state": {"method": "r²SCAN+rVV10", "program": "dft", "energy_above_hull_meV_per_atom": 16, "magnetic_order": "none"}, "notes_on_the_results": {"notes": ["By Löwdin's projections, Cl's p orbital along the axis of Vzz holds 1.94 electrons, and the two across it 1.70 each on average. These counts move charge from anions to cations, so they compare only between sites with like neighbours, and to about 0.03 electron. In our tests such counts followed large changes of a gradient, but not always those of about 10%.", "Where the asymmetry is near 1, Vzz's sign and axis say little.", "The remaining notes are on the crystal's structure and ground state.", "At its size, the gap in r²SCAN+rVV10 is typically 20 to 40% too narrow, by our tests, and can be under half the real one."]}, "run_times": {"this_property": ["r²SCAN+rVV10 single point with electric field gradients (6 atoms, 270 k-points): 14 s on 4 vCPUs (Intel Xeon).", "r²SCAN+rVV10 single point (6 atoms, 270 k-points): 19 s on 4 vCPUs (Intel Xeon).", "Together these used 2.2 vCPU-minutes."]}}